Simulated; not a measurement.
{"formula": "Na3AsS3", "space_group": "P2_13", "property": "piezoelectric response", "method": {"name": "r²SCAN, from the Berry phases and stresses of strained cells, the Born charges and the vibrations at Γ, at 0 K", "program": "dft", "known_error": "In our tests of r²SCAN on three crystals like wurtzite, d₃₃ was 2 to 20% from the measured one, and a soft crystal's coefficients, or those whose electrons' and atoms' parts largely cancel, can be much further off."}, "notes": ["The coefficients are the independent ones of one domain, in Voigt's notation, with x along a and y in the plane of a and b. e is for a held strain, and d for a free crystal. Both change sign in the inverted crystal.", "The remaining notes are on the crystal's structure and ground state.", "The gap in r²SCAN is typically 20 to 30% too narrow, by our tests."], "caution": "The crystal's structure or ground state is in some doubt; see the notes after the results.", "values": {"largest_longitudinal_e_C_per_m2": 0.11, "largest_longitudinal_d_pC_per_N": 3.6, "largest_shear_d_pC_per_N": 6.2, "size_of_hydrostatic_d_pC_per_N": 0.0, "largest_longitudinal_g_mV_m_per_N": 40.5, "largest_thickness_coupling_k2_percent": 0.3, "largest_shear_thickness_coupling_k2_percent": 0.7, "largest_clamped_film_e31f_C_per_m2": 0.1, "largest_harvesting_figure_GPa": 0.11, "e_C_per_m2": {"e14": 0.09}, "d_pC_per_N": {"d14": 6.2}, "elastic_constants_GPa": {"C11": 42.0, "C12": 16.8, "C44": 15.1}}, "structure": {"cell": {"a": 8.533}, "sites": [["Na", "4a", 0.0814, 0.0814, 0.0814], ["Na", "4a", 0.3115, 0.3115, 0.3115], ["Na", "4a", 0.8183, 0.8183, 0.8183], ["As", "4a", 0.5278, 0.5278, 0.5278], ["S", "12b", 0.0016, 0.2245, 0.3948]], "relaxed_in": "r²SCAN", "starting_structure": "a measured one from the Crystallography Open Database"}, "ground_state": {"method": "r²SCAN", "program": "dft", "energy_above_hull_meV_per_atom": 0, "magnetic_order": "none"}, "notes_on_the_results": {"notes": ["The longitudinal e is largest in size along [111], at +0.11 C/m². Of that, −0.02 comes from the electrons with the atoms held, and +0.13 from the atoms' shifts, to which the vibration at 343 cm⁻¹ (67% S and 30% As, by kinetic energy) gives +0.08.", "A plate's most nearly longitudinal thickness vibration has a coupling k² of up to 0.3%, with the plate's normal along [111]. Along it, the static permittivity with the cell held is 9.9, and the stiffness against stretching is 45 GPa. A shear thickness vibration's k² is up to 0.7%, with the normal along (x, y, z) = (0.71, 0.00, 0.71). Its motion is along (x, y, z) = (0.00, 1.00, 0.00), with an e of 0.09 C/m² in size and a stiffness at zero field of 15.1 GPa. The static permittivity along that normal is 9.9.", "In a film that its substrate holds in the plane, the transverse coefficient e₃₁,f, which is the charge on its faces for a stretch in the plane, is up to 0.10 C/m² in size, with the film's normal along (x, y, z) = (0.44, 0.44, 0.78). With that normal, e₃₁,f is −0.10 C/m² for a stretch along (x, y, z) = (0.71, −0.71, 0.00), against −0.04 for one across that. Of the −0.10, +0.02 comes from the electrons with the atoms held, and −0.12 from the atoms' shifts, to which the vibration at 343 cm⁻¹ (67% S and 30% As, by kinetic energy) gives −0.08. The harvesting figure e₃₁,f²/ε is up to 0.11 GPa, with the normal along (x, y, z) = (0.44, 0.44, 0.78), where the film's relative permittivity is 9.9.", "In size, the largest longitudinal d is 3.6 pC/N, along [111]. The largest voltage coefficient g of a plate with electrodes on its faces, which is d over the free crystal's permittivity, both along its normal, is 40.5 mV m/N, along [111]. The largest shear coefficient of any cut is 6.2 pC/N in size, with the field along [001], and the shear in the plane normal to the field. The crystal isn't polar, so an equal pressure on all sides gives no polarisation.", "The remaining notes are on the crystal's structure and ground state.", "Learned potentials relaxed some other structures of this formula and put them higher, and DFT didn't calculate them, so one may still be lower."]}, "run_times": {"this_property": ["r²SCAN DFPT Γ-point phonons, permittivity and Born charges with their ground state (28 atoms, 32 k-points, further k-points of its own for the field's response): 88 s on 16 vCPUs (AMD EPYC).", "r²SCAN single point with Berry-phase polarisation, 3 runs (28 atoms, 3×3×3 k-mesh): 18 to 36 s each on 4 vCPUs (AMD EPYC), summing to 84 s.", "Together these used 29 vCPU-minutes."]}}